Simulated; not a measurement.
{"formula": "HfFeIrIn", "space_group": "F-43m", "property": "Bader charges", "method": {"name": "r²SCAN, with Bader's analysis of the density", "program": "our DFT code", "known_error": "In our tests on over 100 crystals, our DFT code's and VASP's mean charges of an element differed by 0.01 e in the median, and by about 0.3 e at most, in perchlorates, where our DFT code's match a calculation with all the electrons."}, "notes": ["A Bader charge is not an oxidation state: in a salt it's usually smaller, and in an alloy it also counts how the atoms share the space.", "Our own script averages the atoms' charges, and gives any maximum of the density on a bond between two like atoms of a non-metal or metalloid to those atoms.", "Electrons between the atoms, as in an electride, count as an atom's unless the density has a maximum there.", "The values leave out spin–orbit coupling.", "The remaining notes are on the crystal's structure and ground state.", "r²SCAN puts the magnetic metals Cr, Fe and Co too low in energy beside many of their compounds, so one that has been made can seem unstable, most of all where that element is among its competing phases.", "r²SCAN can give a metal moments that are too large, or that the real one lacks, and can choose the wrong order."], "values": {"mean_charges_e": {"Hf": 1.6, "Fe": -0.12, "Ir": -1.8, "In": 0.32}, "mean_basin_volumes_Å3": {"Hf": 13.1, "Fe": 14.0, "Ir": 23.0, "In": 16.1}}, "structure": {"cell": {"a": 6.421}, "sites": [["Hf", "4a", 0, 0, 0], ["Fe", "4c", 0.25, 0.25, 0.25], ["Ir", "4d", 0.75, 0.75, 0.75], ["In", "4b", 0.5, 0.5, 0.5]], "relaxed_in": "r²SCAN", "starting_structure": "a calculated one from the Open Quantum Materials Database"}, "ground_state": {"method": "r²SCAN", "program": "our DFT code", "energy_above_hull_meV_per_atom": 135, "magnetic_order": "antiferromagnetic"}, "run_times": {"this_property": ["Our DFT code, r²SCAN single point with Bader charges (16 atoms, 864 k-points, spin-polarised): 1.9 min on 16 vCPUs (AMD EPYC)."]}}